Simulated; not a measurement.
{"formula": "CdPoI", "space_group": "C2/m", "property": "relaxed structure and formation energy", "method": {"name": "r²SCAN+rVV10", "program": "our DFT code", "known_error": "On layered crystals in our tests, it missed measured formation enthalpies by 0.08 eV per atom and volumes by 1.9% on average."}, "notes": ["A learned potential took the relaxation's first steps, and DFT finished it. No distortion of lower symmetry was looked for, except any that an order of spins or orbitals brings, so the crystal may be unstable against one.", "The values with spin–orbit coupling rest on a further run, with no atom moved. All the others leave it out. In our tests on six compounds, our DFT code and VASP differed by 0.01 eV per atom on average in the coupling's effect on the formation energy.", "The hull is built from a list of measured and predicted phases of these elements, in the same method. Most of those were relaxed by a learned potential and then loosely by DFT, which in a few left the potential's cell as it was.", "Without spin–orbit coupling, which lowers free atoms of Tl, Pb, Bi and Po, the cohesive energy is too high.", "The density takes Po's mass number as 209.", "Our list of phases has no other structure of this formula, so none was compared.", "Nearly all the compounds of Po from which the hull is built are copies of like elements' compounds, so a missing competing phase is likelier than usual.", "Polonium has no stable isotope, so this crystal is radioactive.", "Its two gaps alone don't show whether spin–orbit coupling has inverted the bands.", "Without spin–orbit coupling, the gap in r²SCAN+rVV10 of a compound of Pb, Bi or Po can be far wider than the real one, as it is in PbTe and Bi₂Te₃.", "With spin–orbit coupling a gap in r²SCAN+rVV10 is usually too narrow, unless the bands are inverted, so it needn't be nearer the real one than the gap without."], "structure": {"cell": {"a": 12.834, "b": 4.569, "c": 7.918, "beta": 95.71}, "sites": [["Cd", "4i", 0.0673, 0, 0.2886], ["Po", "4i", 0.3905, 0, 0.9175], ["I", "4i", 0.1484, 0, 0.6374]], "relaxed_in": "r²SCAN+rVV10", "before_relaxation": {"source": "a guess, made by putting other elements into another crystal's structure, with its cell estimated from like compounds, by learned potentials and a fit to DFT's volumes", "space_group": "C2/m", "cell": {"a": 13.174, "b": 4.633, "c": 8.038, "beta": 99.62}, "sites": [["Cd", "4i", 0.0615, 0, 0.2904], ["Po", "4i", 0.3944, 0, 0.9005], ["I", "4i", 0.149, 0, 0.643]]}}, "values": {"formation_energy_eV_per_atom": -0.433, "energy_above_hull_meV_per_atom": 27, "cohesive_energy_eV_per_atom": 2.18, "band_gap_eV": 0.85, "gap_is_direct": false, "least_direct_gap_eV": 1.09, "density_g_per_cm3": 6.45, "volume_Å3_per_atom": 38.5, "magnetic_order": "none", "formation_energy_with_spin_orbit_eV_per_atom": -0.383, "band_gap_with_spin_orbit_eV": 0.7, "least_direct_gap_with_spin_orbit_eV": 0.95, "dimensions_of_bonding": 2, "is_polar": false, "nearest_neighbours_Å": {"Cd–I": 2.85, "Cd–Po": 2.89}, "neighbours": {"Cd": "2 I at 2.85 and 2.89 Å and 2 Po at 2.89 Å [2 more I at 4.30 Å]", "Po": "2 Cd at 2.89 Å, 1 Po at 2.98 Å and 1 I at 3.63 Å [2 more I at 4.27 Å]", "I": "2 Cd at 2.85 and 2.89 Å (86° apart) and 1 Po at 3.63 Å"}, "shortest_distances_of_other_pairs_Å": {"Cd–Cd": 3.92}, "lowest_mixture_of_other_formulas": [{"formula": "CdI2", "space_group": "P6_3mc", "share_of_atoms": 0.5, "formation_energy_eV_per_atom": -0.71, "structure_is_from": "the Materials Project"}, {"formula": "CdPo", "space_group": "F-43m", "share_of_atoms": 0.333, "formation_energy_eV_per_atom": -0.304}, {"formula": "Po", "space_group": "P3_221", "share_of_atoms": 0.167, "formation_energy_eV_per_atom": -0.024, "lies_below_the_elements_reference": true, "structure_is_by_analogy": true}], "energy_above_that_mixture_meV_per_atom": 27}, "notes_on_the_results": {"notes": ["The strongest bonds, judged by their lengths, form layers, and the shortest contact between those is Po–I at 3.63 Å.", "The formation energy is relative to hcp Cd, simple cubic Po and solid I₂.", "The relaxed crystal is itself among the listed phases, one built by analogy with a form of CdTeI.", "No moments survive from a start with parallel spins.", "The band gap is indirect, from the zone-boundary point k = (1, 0, −0.5) to a point near k = (0.56, 0.01, 0.1). The least direct gap lies at a point near k = (0.58, 0, 0.08). Here k is in the reciprocal axes of the conventional cell."]}, "run_times": {"relaxation_and_ground_state": ["The learned potential PET-MAD, first guess at the structure, which DFT may not use (6 atoms): 13 s on 4 vCPUs (AMD EPYC).", "Our DFT code, r²SCAN+rVV10 single point, 2 runs (6 atoms): 23 s (60 k-points) and 59 s (45 k-points, spin-polarised) on 4 vCPUs (Intel Xeon).", "Our DFT code, r²SCAN+rVV10 relaxation (6 atoms, 45 k-points, 20 steps): 5.5 min on 4 vCPUs (Intel Xeon).", "Our DFT code, r²SCAN+rVV10 relaxation (6 atoms, 192 k-points, 8 steps): 1.8 min on 16 vCPUs (Intel Xeon).", "Our DFT code, r²SCAN+rVV10 single point with band energies (6 atoms, 108 k-points, bands at 170 k-points): 31 s on 16 vCPUs (Intel Xeon).", "Our DFT code, r²SCAN+rVV10 single point with band energies, 2 runs (6 atoms, 108 k-points): 34 s (bands at 15 k-points) and 47 s (bands at 49 k-points) on 4 vCPUs (Intel Xeon).", "Our DFT code, r²SCAN+rVV10+SOC single point with band energies, 2 runs (6 atoms, 60 k-points): 71 s (bands at 13 k-points) and 6.1 min (with a search for the band edges over many further k-points) on 16 vCPUs (Intel Xeon).", "Together these used 3.1 vCPU-hours."]}}